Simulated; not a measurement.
{"formula": "C16H12BrNO3", "space_group": "P-1", "property": "Bader charges", "method": {"name": "r²SCAN+rVV10, with Bader's analysis of the density", "program": "our DFT code", "known_error": "In our tests on over 100 crystals, our DFT code's and VASP's mean charges of an element differed by 0.01 e in the median, and by about 0.3 e at most, in perchlorates, where our DFT code's match a calculation with all the electrons."}, "notes": ["Sites are numbered by element in the order of the structure's list, and are given only where an element's atoms differ by 0.05 e or more.", "A Bader charge is not an oxidation state: in a salt it's usually smaller, and in an alloy it also counts how the atoms share the space.", "Our own script averages the atoms' charges, and gives any maximum of the density on a bond between two like atoms of a non-metal or metalloid to those atoms.", "The remaining notes are on the crystal's structure and ground state.", "In a crystal of molecules, the gap in r²SCAN+rVV10 was typically 35 to 45% narrower than by G₀W₀ in our tests."], "structure": {"cell": {"a": 6.955, "b": 7.633, "c": 13.038, "alpha": 99.51, "beta": 101.24, "gamma": 96.59}, "sites": [["C", "2i", 0.0172, 0.1052, 0.3265], ["C", "2i", 0.0412, 0.77, 0.0203], ["C", "2i", 0.072, 0.9554, 0.3669], ["C", "2i", 0.0702, 0.6819, 0.924], ["C", "2i", 0.078, 0.1649, 0.6171], ["C", "2i", 0.0928, 0.4127, 0.1513], ["C", "2i", 0.1455, 0.2354, 0.9558], ["C", "2i", 0.179, 0.8653, 0.6937], ["C", "2i", 0.2376, 0.4012, 0.5672], ["C", "2i", 0.276, 0.1379, 0.6366], ["C", "2i", 0.2838, 0.4173, 0.1315], ["C", "2i", 0.3075, 0.329, 0.0327], ["C", "2i", 0.3272, 0.9862, 0.673], ["C", "2i", 0.3969, 0.285, 0.602], ["C", "2i", 0.4229, 0.6079, 0.317], ["C", "2i", 0.4602, 0.51, 0.2142], ["H", "2i", 0.069, 0.6376, 0.4578], ["H", "2i", 0.0671, 0.4828, 0.2256], ["H", "2i", 0.1317, 0.2012, 0.3122], ["H", "2i", 0.164, 0.1679, 0.8792], ["H", "2i", 0.2169, 0.6836, 0.9076], ["H", "2i", 0.2265, 0.9396, 0.3891], ["H", "2i", 0.2171, 0.7462, 0.7231], ["H", "2i", 0.3151, 0.6986, 0.3], ["H", "2i", 0.3529, 0.5083, 0.3556], ["H", "2i", 0.4548, 0.3339, 0.0165], ["H", "2i", 0.4785, 0.9584, 0.6824], ["H", "2i", 0.46, 0.6929, 0.5115], ["O", "2i", 0.2676, 0.5372, 0.5292], ["O", "2i", 0.3706, 0.4965, 0.7982], ["O", "2i", 0.4594, 0.2103, 0.5088], ["N", "2i", 0.0607, 0.3228, 0.5764], ["Br", "2i", 0.2689, 0.8975, 0.1211]], "relaxed_in": "r²SCAN+rVV10", "starting_structure": "a measured one from the Crystallography Open Database"}, "values": {"mean_charges_e": {"C": 0.2, "H": 0.16, "O": -1.2, "N": -1.36, "Br": -0.09}, "charges_of_unlike_sites_e": {"C1": -0.03, "C2": -0.12, "C3": 0.01, "C4": 0.03, "C5": 0.34, "C6": -0.04, "C7": 0.03, "C8": -0.03, "C9": 1.53, "C10": 0.0, "C11": -0.03, "C12": -0.01, "C13": -0.02, "C14": 0.57, "C15": -0.04, "C16": 1.02, "H1": 0.52, "H2": 0.07, "H3": 0.04, "H4": 0.1, "H5": 0.11, "H6": 0.09, "H7": 0.07, "H8": 0.06, "H9": 0.06, "H10": 0.08, "H11": 0.05, "H12": 0.62, "O1": -1.27, "O2": -1.19, "O3": -1.14}, "mean_basin_volumes_Å3": {"C": 9.7, "H": 5.7, "O": 16.9, "N": 14.4, "Br": 35.8}}, "ground_state": {"method": "r²SCAN+rVV10", "program": "our DFT code", "energy_above_hull_meV_per_atom": 248, "magnetic_order": "none"}, "notes_on_the_results": {"notes": ["The basins leave out 2% of the cell, where the density is under 0.001 electrons per bohr³."]}, "run_times": {"this_property": ["Our DFT code, r²SCAN+rVV10 single point with Bader charges (66 atoms, 72 k-points): 46 s on 16 vCPUs (AMD EPYC)."]}}